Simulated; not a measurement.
{"formula": "Rb3Nb2AsSe11", "space_group": "Cc", "property": "relaxed structure and ground state", "method": {"name": "B3LYP", "program": "dft", "in_general": "The crystal is relaxed with density functional theory in a plane-wave PAW code, using B3LYP, a hybrid functional that was fitted to molecules, with a fifth of exact exchange, with spin. DFT starts from a learned potential's guess (PET-MAD or PET-OMat) where that lies near the starting structure, and from the starting structure too where the guess goes far. A few collinear magnetic orders are tried wherever a moment survives, and the relaxation keeps the starting symmetry unless such an order lowers it. All this is at 0 K, for perfectly ordered crystals, without zero-point energy, spin–orbit coupling, a Hubbard U or long-range dispersion forces. Here r²SCAN relaxes each crystal first and searches its magnetic orders. B3LYP then relaxes it again on a coarser k-mesh, and its energy is corrected to the usual mesh by the change that r²SCAN shows between the two. In HSE06, where we tested it, that leaves an error of about 2 meV per atom in an insulator, and up to 20 in a metal. Where both functionals give a crystal no moments and a gap of over 0.15 eV, and r²SCAN shows that the coarser mesh displaces its structure, that is corrected in the same way."}, "values": {"volume_Å3_per_atom": 34.34, "density_g_per_cm3": 3.94, "formation_energy_eV_per_atom": -0.864, "band_gap_eV": 2.44, "least_direct_gap_eV": 2.5, "magnetic_order": "none"}, "structure": {"cell": {"a": 15.762, "b": 14.258, "c": 10.501, "beta": 98.35}, "sites": [["Rb", "4a", 0, 0.0693, 0], ["Rb", "4a", 0.1229, 0.4109, 0.7578], ["Rb", "4a", 0.2533, 0.0688, 0.6534], ["Nb", "4a", 0.2006, 0.2286, 0.2737], ["Nb", "4a", 0.3917, 0.2941, 0.0971], ["As", "4a", 0.4657, 0.1525, 0.8389], ["Se", "4a", 0.0331, 0.1639, 0.68], ["Se", "4a", 0.0993, 0.2956, 0.0769], ["Se", "4a", 0.1187, 0.3459, 0.4165], ["Se", "4a", 0.1382, 0.0865, 0.3285], ["Se", "4a", 0.2148, 0.2009, 0.0281], ["Se", "4a", 0.3069, 0.4469, 0.023], ["Se", "4a", 0.306, 0.4005, 0.2382], ["Se", "4a", 0.3194, 0.2593, 0.4736], ["Se", "4a", 0.3663, 0.175, 0.3018], ["Se", "4a", 0.4046, 0.3055, 0.8481], ["Se", "4a", 0.4126, 0.1096, 0.0384]], "relaxed_in": "B3LYP", "starting_structure": "a measured one from the Crystallography Open Database", "before_relaxation": {"space_group": "Cc", "cell": {"a": 15.111, "b": 13.242, "c": 10.041, "beta": 99.77}, "sites": [["Rb", "4a", 0, 0.0679, 0], ["Rb", "4a", 0.1149, 0.4234, 0.7541], ["Rb", "4a", 0.2502, 0.0785, 0.6734], ["Nb", "4a", 0.2013, 0.2259, 0.2726], ["Nb", "4a", 0.3851, 0.2929, 0.0881], ["As", "4a", 0.4683, 0.157, 0.822], ["Se", "4a", 0.0344, 0.1689, 0.6731], ["Se", "4a", 0.0906, 0.3072, 0.0764], ["Se", "4a", 0.1208, 0.3407, 0.4305], ["Se", "4a", 0.131, 0.0796, 0.3308], ["Se", "4a", 0.2054, 0.2043, 0.0143], ["Se", "4a", 0.2986, 0.4602, 0.025], ["Se", "4a", 0.3064, 0.4039, 0.2467], ["Se", "4a", 0.3319, 0.2492, 0.4788], ["Se", "4a", 0.3697, 0.1599, 0.2932], ["Se", "4a", 0.3976, 0.3171, 0.8299], ["Se", "4a", 0.4001, 0.0993, 0.0108]]}}, "measured": ["Measured at an unlisted temperature: a = 15.111 Å, b = 13.242 Å, c = 10.041 Å and β = 99.77° (Do and Kanatzidis, Journal of Alloys and Compounds 381, 41, 2004; COD 1536471). The relaxed volume is 17.9% larger. In the measured cell, the relaxed fractional coordinates put every atom within 0.30 Å of its measured place. One Rb atom's nearest As in the measured crystal lies at 3.93 Å, and in the relaxed one those two lie 4.40 Å apart. Either the calculation or the measurement may be at fault, since published coordinates are often much less sure than the cell."], "notes_on_the_results": {"notes": ["Relaxed Rb₃Nb₂AsSe₁₁: space group Cc, 34 atoms in the primitive cell, 34.34 Å³ per atom, 3.94 g/cm³", "Neighbours: Rb1 has 10 Se at 3.55 to 4.27 Å [2 more Se at 4.52 to 4.56 Å]. Rb2 has 9 Se at 3.69 to 4.31 Å [3 more Se at 4.55 to 4.65 Å]. Rb3 has 7 Se at 3.54 to 4.11 Å and 1 As at 3.81 Å [4 more Se at 4.45 to 4.58 Å]. Nb1 has 7 Se at 2.36 to 3.01 Å [distorted NbSe₇ pentagonal bipyramid]. Nb2 has 7 Se at 2.35 to 3.08 Å [distorted NbSe₇ pentagonal bipyramid]. As has 3 Se (1 at 2.39, 1 at 2.43 and 1 at 2.44 Å) and 1 Rb at 3.81 Å. Se1 and Se4 have 1 Nb at 2.35 to 2.36 Å and 4 Rb at 3.54 to 3.84 Å. Se2, Se6 and Se8 have 1 Se at 2.36 to 2.38 Å, 1 Nb at 2.60 to 2.64 Å (Se–Se–Nb 64 to 65°) and 2 Rb at 3.55 to 3.80 Å. Se3 and Se11 have 1 As at 2.43 to 2.44 Å, 1 Nb at 2.70 to 2.73 Å (As–Se–Nb 91 to 111°) and 2 Rb at 3.69 to 3.89 Å. Se5 has 1 Se at 2.38 Å, 2 Nb at 2.65 and 3.08 Å and 3 Rb (1 at 3.84, 1 at 4.08 and 1 at 4.23 Å). Se7 has 1 Se at 2.36 Å, 2 Nb at 2.63 and 3.01 Å and 2 Rb at 3.83 and 3.97 Å. Se9 has 1 Se at 2.37 Å, 2 Nb at 2.70 and 2.81 Å and 2 Rb at 4.11 and 4.31 Å. Se10 has 1 As at 2.39 Å, 1 Nb at 2.66 Å (As–Se–Nb 94°) and 1 Rb at 4.27 Å. The shortest Nb–Nb distance is 3.87 Å.", "Formation energy: −0.864 eV per atom, from bcc Rb (space group Im-3m), bcc Nb (space group Im-3m), grey As (space group R-3m) and trigonal Se (space group P3_121).", "Magnetism: no moments.", "r²SCAN had relaxed the crystal to 30.54 Å³ per atom.", "Band gap (B3LYP): 2.44 eV, indirect, from Γ to a point near k = (0.91, 0, −0.53). The least direct gap is 2.50 eV, at a point near k = (0.83, 0, −0.5). On this structure r²SCAN's gap is 1.51 eV, and its least direct gap is 1.57 eV. Here k is in the reciprocal axes of the conventional cell."]}, "run_times": {"this_calculation": ["The learned potential PET-MAD, first guess at the structure, which DFT may not use (34 atoms): 11 s on 4 vCPUs (AMD EPYC).", "r²SCAN single point, 3 runs (34 atoms): from 24 s (12 k-points, spin-polarised) to 31 s (48 k-points) on 16 vCPUs (AMD EPYC), summing to 81 s.", "r²SCAN single point (34 atoms, 9 k-points): 44 s on 4 vCPUs (AMD EPYC).", "r²SCAN relaxation (34 atoms, 12 k-points, 8 steps): 42 s on 16 vCPUs (AMD EPYC).", "B3LYP relaxation (34 atoms, 9 k-points, 10 steps): 5.1 min on 32 vCPUs (Intel Xeon).", "r²SCAN single point with band energies, 3 runs (34 atoms, 12 k-points): from 42 s (bands at 15 k-points) to 1.8 min (bands at 26 k-points) on 16 vCPUs (Intel Xeon), summing to 3.6 min.", "B3LYP single point with band energies (34 atoms, 4 k-points, bands at 2 k-points): 68 s on 32 vCPUs (AMD EPYC).", "Together these used 4.9 vCPU-hours."]}}